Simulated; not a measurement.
{"formula": "In11Te16", "space_group": "P-4m2", "property": "relaxed structure and formation energy", "method": {"name": "r²SCAN+rVV10", "program": "dft"}, "notes": ["A learned potential took the relaxation's first steps, and DFT finished it. No distortion of lower symmetry was looked for, except any that an order of spins or orbitals brings, so the crystal may be unstable against one.", "The values with spin–orbit coupling rest on a further run, with no atom moved. All the others leave it out.", "The hull is built from a list of measured and predicted phases of these elements, in the same method. Most of those were relaxed by a learned potential and then loosely by DFT, which in a few left the potential's cell as it was.", "The states at the Fermi level are averaged over about 0.1 eV.", "A label such as In1 counts that element's sites, in the structure's order.", "The formation energy is relative to fcc In and trigonal Te.", "Our list of phases has no other structure of this formula, so none was compared."], "structure": {"cell": {"a": 8.623, "c": 12.188}, "sites": [["In", "1a", 0, 0, 0], ["In", "2g", 0, 0.5, 0.2563], ["In", "4j", 0.2776, 0, 0.381], ["In", "4k", 0.2562, 0.5, 0.8575], ["Te", "4j", 0.2244, 0, 0.6206], ["Te", "4j", 0.2661, 0, 0.1331], ["Te", "4k", 0.2527, 0.5, 0.6213], ["Te", "4k", 0.2609, 0.5, 0.112]], "relaxed_in": "r²SCAN+rVV10", "before_relaxation": {"source": "a guess, made by putting other elements into another crystal's structure, and relaxing or resizing it with learned potentials", "space_group": "P-4m2", "cell": {"a": 8.654, "c": 12.276}, "sites": [["In", "1a", 0, 0, 0], ["In", "2g", 0, 0.5, 0.256], ["In", "4j", 0.2767, 0, 0.38], ["In", "4k", 0.2555, 0.5, 0.8566], ["Te", "4j", 0.2259, 0, 0.6191], ["Te", "4j", 0.2664, 0, 0.1335], ["Te", "4k", 0.2508, 0.5, 0.6225], ["Te", "4k", 0.2622, 0.5, 0.1128]]}}, "values": {"formation_energy_eV_per_atom": -0.36, "energy_above_hull_meV_per_atom": 62, "cohesive_energy_eV_per_atom": 2.92, "band_gap_eV": 0.0, "states_at_fermi_level_per_eV_per_atom": 0.16, "unenhanced_sommerfeld_coefficient_mJ_per_K2_per_mol_of_atoms": 0.37, "density_g_per_cm3": 6.05, "volume_Å3_per_atom": 33.57, "magnetic_order": "none", "formation_energy_with_spin_orbit_eV_per_atom": -0.358, "band_gap_with_spin_orbit_eV": 0.0, "states_at_fermi_level_with_spin_orbit_per_eV_per_atom": 0.16, "dimensions_of_bonding": 3, "is_polar": false, "nearest_neighbours_Å": {"In–Te": 2.81}, "neighbours": {"In1 and In2": "4 Te at 2.81 to 2.86 Å [InTe₄ tetrahedron, angles 104 to 115°]", "In3 and In4": "6 Te at 2.88 to 3.10 Å [InTe₆ octahedron, angles 78 to 98°]", "Te1 and Te4": "4 In at 2.81 to 3.10 Å", "Te2": "4 In (1 at 2.81, 2 at 2.99 and 1 at 3.02 Å)", "Te3": "3 In (1 at 2.88 and 2 at 2.90 Å)"}, "shortest_distances_of_other_pairs_Å": {"In–In": 3.84}, "lowest_mixture_of_other_formulas": [{"formula": "In7Te10", "space_group": "R32", "share_of_atoms": 0.63, "formation_energy_eV_per_atom": -0.424, "structure_is_from": "the Materials Project"}, {"formula": "In2Te3", "space_group": "Cc", "share_of_atoms": 0.37, "formation_energy_eV_per_atom": -0.42, "structure_is_from": "our own calculations"}], "energy_above_that_mixture_meV_per_atom": 62}, "notes_on_the_results": {"notes": ["Through their 4 Te, In1 and In2 each share corners with 12 In (In–Te–In 113 to 127°). Through its 6 Te, In3 shares edges with 6 In, and corners with 4 In (In–Te–In 113 to 127°). Through its 6 Te, In4 shares edges with 6 In, and corners with 5 In (In–Te–In 118 to 127°).", "The relaxed crystal is itself among the listed phases, one built by analogy with a form of In₁₁S₁₆.", "No moments survive from a start with parallel spins."], "on_the_method": {"known_error": "On compounds with a large volume per atom in our tests, it missed measured formation enthalpies by 0.06 eV per atom and volumes by 1.7% on average. Its competing phases and elements may have used any of our builds. Put on one zero, their energies agreed within 0.13 meV per atom in nine of ten, but about one magnetic run in fifty ended in another state."}}, "run_times": {"relaxation_and_ground_state": ["The learned potential PET-MAD, first guess at the structure, which DFT may not use (27 atoms): 14 s on 4 vCPUs (AMD EPYC).", "r²SCAN+rVV10 single point, 4 runs (27 atoms): from 10 s (36 k-points, light settings) to 30 s (96 k-points) on 16 vCPUs (AMD EPYC), summing to 93 s.", "r²SCAN+rVV10 relaxation (27 atoms, 75 k-points, 7 steps): 57 s on 16 vCPUs (AMD EPYC).", "r²SCAN+rVV10 single point with band energies (27 atoms, 64 k-points, bands at 39 k-points): 41 s on 16 vCPUs (AMD EPYC).", "r²SCAN+rVV10 single point with density of states (27 atoms, 32 k-points, 256-point k-mesh for the density of states): 40 s on 16 vCPUs (AMD EPYC).", "r²SCAN+rVV10+SOC single point with density of states (27 atoms, 32 k-points, 256-point k-mesh for the density of states): 2.7 min on 16 vCPUs (AMD EPYC).", "Together these used 1.8 vCPU-hours."]}}